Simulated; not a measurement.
{"film": "amorphous Ga–Sn oxide (Ga:Sn = 1:1)", "defect": "an oxygen vacancy", "series": "Oxygen vacancies in amorphous Ga–Sn oxide (Ga:Sn = 1:1), from site to site", "method": "Plane-wave PAW DFT in our DFT code, at the one k-point (¼, ¼, ¼) and at the film's own fixed lattice. r²SCAN found the structures, with the middle of a smooth cutoff at 330 eV in the searches and then at 540 eV. HSE06, DD-PBE0 and HISS are single points at those structures, at 510 eV. DD-PBE0 has 1/ε∞ = 0.279 of exact exchange, by the film's calculated ε∞, and HISS is a double range-separated hybrid. An even number of electrons was relaxed without spin, and then tested for a lower magnetic state in r²SCAN, but in the hybrids only at saddles with a narrow gap. \"HSE06, relaxed\" is no single point, but has each structure converged again in HSE06. At each charge DFT relaxed starting structures about the site, and for a full shell that stayed there a learned potential proposed more. The lowest form at the site was taken, which needn't be the lowest in the cell. Where hops were searched, it then settled, step by step, into any lower minimum that it reaches with its electrons kept, either over less than 0.2 eV or, if that minimum is no hop away, by a way no higher than its lowest hop. Values are for the settled form unless they say otherwise. A vacancy lies at that O site of the perfect film which is left over when all O are matched to those by the least movement, so it can move while trapped electrons stay on some of the same metals. An ionised one often settles at another site, and its main level then includes that move. Annealing, which wasn't done, would let an ionised one find lower sites and the glass close up further about it, and so raise its levels. Where no other start held two electrons, some moved metals or an O by 1 to 3 Å to make room for them, and how fast such a form arises is unknown. A formation energy has the Fermi level at the conduction edge, counts O from ½O₂ and H from ½H₂ at rest, and has Kumagai and Oba's correction for a charge's images. A level (q/q′) is the Fermi level at which those charges tie. Levels are counted from the same method's conduction edge in the perfect cell, with its atoms at rest, so a negative one is in the gap and a positive one in the band. That edge is at Γ, from a 2×2×2 mesh. Electrons that spread over more than a quarter of the atoms are the band's, and give no value. Atoms' shares and charges, lengths and harmonic wavenumbers are r²SCAN's. A free energy adds the ideal gas and three modes for each atom that comes or goes, and no other change in the film's vibrations or edges. To see whether the glass itself had relaxed, each full shell's form was undone, with any missing O put back in the best of up to 25 holes. A form one hop away wasn't, and may include such a gain. It's the end of one of the lowest few hops, and others may end lower. A metal counts as bonded to O and to H within 2.35 and 2.2 Å for Ga and 2.6 and 2.35 Å for Sn. A bond to O is broken or made if it passes that by 0.15 Å on both sides. Coordinates are in Å from the O, the vacant site, the H or the middle of two H.", "film's_making": "The film is modelled by 6 cubic and periodic cells of 154 atoms, with no surface and no hydrogen of their own. They're fully oxidised (Ga at +3, Sn at +4), so no cation dopes them, and they have no carriers. A learned potential cooled each from a melt, at 30 K/ps from 1,900 to 700 K, at no pressure. Its cations began mixed at random, and cells so small can't show whether they would separate. r²SCAN relaxed the cells to zero pressure, though a cube keeps a shear stress, mostly of 1 to 2 GPa, and aged them: it put a vacancy (neutral, and +2) or a proton at each O, or a hydride beside each metal atom, relaxed, undid that and relaxed again, and kept forms that were over 0.04 eV lower with no O–O or metal–metal bond. A wider search can still find lower ones. A sputtered or ALD film isn't made so, and its structure may differ.", "known_errors": "A random sample of defects was repeated, across some tens of amorphous oxides of In or Sn with various other cations. At the same structures, 34 r²SCAN levels differed in VASP by 0.03 eV, and 70 formation energies by 0.05 (root mean squares; 2 and 4% of the gap). From each method's conduction edge, 136 levels lay on average 0.53 eV higher in r²SCAN than in the RPA with G₀W₀'s edge, and 0.38 higher in HSE06 (20 and 14% of G₀W₀'s gap). DD-PBE0's and HISS's differed from the RPA's by 2 and 4% of it (root mean squares), though their gaps are 19 and 23% wider. None of those was a one-electron level, or that of a hydroxyl's own search. The following tests are of the same methods in amorphous In–Ga–Zn oxides, and not in this film. At 34 sites r²SCAN's search was repeated with twice the effort and another seed. Of their 60 forms, 49 kept their energy within 0.05 eV. Seven came out lower, by up to 0.4 eV (about 30% of r²SCAN's gap), and four higher, by up to 0.75. Forms in five compositions were relaxed again in cells eight times as large, in r²SCAN at the lower cutoff and with no new search. Some bare vacancies then gave their electrons to the band, and fell by 0.4 to 1.5 eV (30% of r²SCAN's gap or more), so the small cell can hold forms that a film wouldn't. They were all three neutral ones whose filled level lay within 0.3 eV of the conduction edge, three of 13 from there to 0.7, and seven of nine at +1 within 0.6, but none of 13 deeper forms. With electrons kept at the defect, 39 levels moved by 0.05 eV (root mean square; 4% of that gap), and 81 formation energies by 0.06, but 20 others, in which more than five atoms move over 0.5 Å, by 0.18 (15%). Where the ionised vacancy barely stays at its site, how far it settles depends on the search. ", "lab_check": "Nothing that this method gives for defects in this film has been checked against measurements. Against six measured amorphous oxides with Sn or Mg, HSE06's gaps were on average 31% too narrow, and HISS's and DD-PBE0's 12 and 15% off (root mean squares). What follows is of the same method in oxides of In, Ga and Zn alone. We found no measured thermodynamic level or formation energy of this defect in an amorphous film, so those and their trends with composition are unchecked. In crystalline ZnO, each method makes the vacancy deep, with no stable +1 charge, as is observed. Its filled level's depth there was 32% (1.0 eV) less than its absorption peak's energy in HSE06, which misses our bar of 0.8 eV, and 9 to 11% less in DD-PBE0 and HISS. With no bar set, 53 neutral vacancies' filled levels in amorphous InGaZnO₄ were compared with the mean optical depths of states in two sorts of transistor, which were put down to vacancies only by comparison with DFT. On average HSE06's were 17 and 31% too shallow, DD-PBE0's 36 and 13% too deep, and HISS's within 15%. HSE06's gap of amorphous InGaZnO₄ is 21% under measured ones, and DD-PBE0's and HISS's are 8 to 9% over.", "cell": {"atoms": "Ga28 Sn28 O98", "side_Å": 12.46, "film's_density_g/cm³": 5.95}, "site": "cell 2, site 65 (GaSn2), an O that was chosen at random, apart from its cell's others", "that_O_in_the_perfect_film": {"its_metals_(and_how_many_O_each_has)": "Ga at 1.85 Å (4 O), Sn at 2.07 Å (6 O), Sn at 2.09 Å (6 O)", "Bader_charge_e": -1.32, "electron's_potential_energy_over_the_mean_at_O_eV": -0.19, "atoms_within_3.5_Å_xyz": "O 0.00 0.00 0.00; Ga -0.43 -0.42 1.76; Sn 0.56 1.99 -0.11; Sn -0.38 -1.25 -1.62; O 1.43 1.52 1.67; O -1.63 -2.21 -0.42; O 1.21 -2.45 -0.93; O -1.36 2.57 0.23; O -1.39 1.03 2.38; O 0.29 2.07 -2.11; O -1.88 0.04 -2.35; O 1.12 -0.50 -2.85; O 1.02 -0.89 2.80; O 2.47 1.79 -0.93; O -1.51 -1.75 2.39; Ga -2.81 1.63 1.25"}, "cell's_gap_eV": {"r²SCAN": 1.68, "HSE06": 2.74, "DD-PBE0": 3.73, "HISS": 3.74, "HSE06, relaxed": 2.8}, "calculated_static_permittivity_in_the_correction": 12.2, "charges": [{"charge": "+2", "starting_structures": "28, of which 5 went to another place or bonding", "film's_change": {"furthest_move": "O by 1.64 Å", "move_over_0.5_Å": "8 O and 1 Sn", "bonds_broken": "3 Ga–O and 3 Sn–O", "bonds_made": "2 Ga–O and 3 Sn–O"}, "atoms_within_3.5_Å_xyz": "O -1.43 -1.12 0.06; O -0.16 1.09 -1.46; Ga -0.68 -0.60 1.75; Sn -0.28 -1.04 -1.74; Sn 0.70 2.35 -0.22; O 1.24 -2.08 -0.78; O 1.39 1.60 1.47; O 0.98 -0.96 2.41; O -1.40 0.98 2.30; O -1.29 2.80 0.36; O -1.96 -0.20 -2.54; O 2.48 1.72 -1.14; O 1.22 -0.51 -3.07; Sn 2.62 0.13 2.18; Ga -2.71 1.75 1.17", "formation_energy_eV": {"r²SCAN": 3.76, "HSE06": 3.78, "DD-PBE0": 4.66, "HISS": 4.76, "HSE06, relaxed": 3.84}, "of_which_the_images'_correction_in_r²SCAN_eV": 0.46, "a_lower_form_one_hop_away": {"hop": "the vacancy moves", "barrier_in_r²SCAN_eV": 0.73, "formation_energy_eV": {"r²SCAN": 2.62, "HSE06": 2.9, "DD-PBE0": 3.81, "HISS": 4.07, "HSE06, relaxed": 2.99}}}, {"charge": "+1", "starting_structures": "3, of which 2 gave electrons to the conduction band", "trapped_electrons": {"of_the_highest_filled_level": "Sn with 5 O has 19% (and gains 0.40 e), Sn with 5 O has 13% (and gains 0.30 e)", "closest_of_those_metals": "Sn–Sn at 3.59 Å, against 3.69 in the perfect film"}, "film's_change": {"furthest_move": "O by 0.99 Å", "move_over_0.5_Å": "2 O", "bonds_broken": "1 Ga–O", "bonds_made": "1 Ga–O and 1 Sn–O"}, "trapped_electrons'_Kohn–Sham_level_eV": {"r²SCAN": -0.68, "HSE06": -1.16, "DD-PBE0": -2.03, "HISS": -1.69, "HSE06, relaxed": -1.2}, "formation_energy_eV": {"r²SCAN": 4.56, "HSE06": 4.58, "DD-PBE0": 5.07, "HISS": 5.4, "HSE06, relaxed": 4.62}, "of_which_the_images'_correction_in_r²SCAN_eV": 0.14}, {"charge": "0", "starting_structures": "28, of which 5 trapped their charge elsewhere in the film", "trapped_electrons": {"of_the_highest_filled_level": "Sn with 4 O has 22% (and gains 0.84 e), Sn with 5 O has 11% (and gains 0.40 e)", "closest_of_those_metals": "Sn–Sn at 2.99 Å, against 3.69 in the perfect film"}, "film's_change": {"furthest_move": "O by 0.90 Å", "move_over_0.5_Å": "2 O", "bonds_broken": "1 Ga–O and 1 Sn–O", "bonds_made": "1 Ga–O and 1 Sn–O"}, "atoms_within_3.5_Å_xyz": "Sn 0.39 1.59 -0.36; Ga -0.72 -0.68 1.68; Sn -0.22 -1.03 -1.65; O -1.36 -1.51 0.04; O 1.41 1.60 1.43; O 1.31 -2.27 -0.82; O 0.94 -0.99 2.43; O -1.33 2.51 0.32; O -1.40 0.88 2.33; O -1.87 0.13 -2.37; O 2.38 1.73 -1.16; O 1.18 -0.41 -3.04; O -0.01 2.63 -2.07; Sn 2.55 0.15 2.26; Ga -2.82 1.62 1.27", "trapped_electrons'_Kohn–Sham_level_eV": {"r²SCAN": -1.24, "HSE06": -1.89, "DD-PBE0": -2.79, "HISS": -2.52, "HSE06, relaxed": -1.99}, "formation_energy_eV": {"r²SCAN": 4.07, "HSE06": 3.75, "DD-PBE0": 3.79, "HISS": 4.05, "HSE06, relaxed": 3.75}}], "level_(+2/0)_from_the_conduction_edge_eV": {"r²SCAN": 0.16, "HSE06": -0.01, "DD-PBE0": -0.43, "HISS": -0.36, "HSE06, relaxed": -0.05}, "that_level_with_the_lower_forms_one_hop_away_eV": {"r²SCAN": 0.72, "HSE06": 0.42, "DD-PBE0": -0.01, "HISS": -0.01, "HSE06, relaxed": 0.38}, "stable_charge_at_the_conduction_edge,_before_any_hop": {"r²SCAN": "+2", "HSE06": "0", "DD-PBE0": "0", "HISS": "0", "HSE06, relaxed": "0"}, "those_methods_agree_on_it": false, "levels_with_every_charge_at_the_chosen_site_eV": {"(+2/+1)": {"r²SCAN": 0.8, "HSE06": 0.8, "DD-PBE0": 0.41, "HISS": 0.64, "HSE06, relaxed": 0.78}, "(+1/0)": {"r²SCAN": -0.49, "HSE06": -0.83, "DD-PBE0": -1.28, "HISS": -1.35, "HSE06, relaxed": -0.88}}, "correlation_energy_U_there,_the_second_electron's_level_less_the_first's_eV": {"r²SCAN": -1.29, "HSE06": -1.63, "DD-PBE0": -1.69, "HISS": -1.99, "HSE06, relaxed": -1.66}, "notes": ["At charge +2, the film doesn't go back once the defect is undone, but in r²SCAN stays 0.18 eV over where it began.", "In HSE06 and relaxed HSE06, the other charge is the stable one after that hop."], "note_on_the_runs": "A run of rough relaxations has up to four, with the time of all and the steps of the longest.", "run_times": ["rough r²SCAN relaxations of a search, in our DFT code, 34 runs (153 to 154 atoms): 46 to 2,067 s each on 4 vCPUs (AMD EPYC, Intel Xeon).", "relaxations with a learned potential, and not DFT, 2 runs (153 atoms): 5 to 6 s each on one shared H100.", "r²SCAN relaxation and single point, in our DFT code, 6 runs (153 to 154 atoms): 168 to 743 s each on 8 vCPUs (AMD EPYC, Intel Xeon).", "single points in HSE06, DD-PBE0, HISS, with the search for lower states, in our DFT code, 4 runs (153 to 154 atoms): 571 to 3,095 s each on 16 vCPUs (AMD EPYC, Intel Xeon).", "HSE06 relaxation and single point, in our DFT code, 4 runs (153 to 154 atoms): 386 to 1,813 s each on 16 vCPUs (AMD EPYC, Intel Xeon).", "the molecule O₂ in each method, in our DFT code (2 atoms): 69 s on one H200.", "r²SCAN force constants by finite differences, in our DFT code (154 atoms): 151 s on 8 vCPUs (AMD EPYC).", "single points in r²SCAN, HSE06, DD-PBE0, HISS, with the search for lower states, in our DFT code (154 atoms): 2,257 s on 32 vCPUs (AMD EPYC).", "single points in HSE06, with the search for lower states, in our DFT code (154 atoms): 32 s on one H100."]}